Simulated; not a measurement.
{"formula": "YTe", "space_group": "P6_3/mmc", "property": "Bader charges", "method": {"name": "r²SCAN+rVV10, with Bader's analysis of the density", "program": "our DFT code", "known_error": "In our tests on over 100 crystals, our DFT code's and VASP's mean charges of an element differed by 0.01 e in the median, and by about 0.3 e at most, in perchlorates, where our DFT code's match a calculation with all the electrons."}, "notes": ["Sites are numbered by element in the order of the structure's list, and are given only where an element's atoms differ by 0.05 e or more.", "A Bader charge is not an oxidation state: in a salt it's usually smaller, and in an alloy it also counts how the atoms share the space.", "Our own script averages the atoms' charges, and gives any maximum of the density on a bond between two like atoms of a non-metal or metalloid to those atoms.", "Electrons between the atoms, as in an electride, count as an atom's unless the density has a maximum there.", "The values leave out spin–orbit coupling."], "values": {"mean_charges_e": {"Y": 1.61, "Te": -1.61}, "charges_of_unlike_sites_e": {"Te1": -1.71, "Te2": -1.51}, "mean_basin_volumes_Å3": {"Y": 17.3, "Te": 40.8}}, "structure": {"cell": {"a": 4.276, "c": 14.66}, "sites": [["Y", "4f", "1/3", "2/3", 0.6179], ["Te", "2a", 0, 0, 0], ["Te", "2c", "1/3", "2/3", 0.25]], "relaxed_in": "r²SCAN+rVV10", "starting_structure": "a calculated one from the Open Quantum Materials Database"}, "ground_state": {"method": "r²SCAN+rVV10", "program": "our DFT code", "energy_above_hull_meV_per_atom": 0, "magnetic_order": "none"}, "run_times": {"this_property": ["Our DFT code, r²SCAN+rVV10 single point with Bader charges (8 atoms, 576 k-points): 21 s on 4 vCPUs (AMD EPYC)."]}}